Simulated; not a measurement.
{"formula": "La2Pd3AgAs4", "space_group": "P-4m2", "property": "optical response and colour of a metal", "method": {"name": "r²SCAN", "program": "dft", "known_error": "In our tests on 21 metals, its reflectance near 633 nm missed the measured one by 4 percentage points in the median, but by 19 to 28 in copper, TiN and AuAl₂, and in an earlier test by 38 in VN."}, "notes": ["The spectrum is that of independent particles, without local fields or spin–orbit coupling. The free electrons' damping isn't calculated, but taken as 0.1 eV. The transitions between bands are smeared by 0.1 eV, and their lifetimes, which would smooth peaks and dips, are left out.", "A reflectance is a flat surface's at normal incidence, and the colour is that of its mirror reflection in daylight. They and ε are means over polarisations. The film is free-standing and has that mean ε, and the sunlight is AM1.5G. The sphere is far smaller than the wavelength, and a value for a range is a mean over photon energy. The dip is the lowest clear local minimum from 390 to 750 nm, and its place is only rough.", "r²SCAN misplaces the f levels of La, so the transitions from or to them are unreliable.", "The lowest plasmon is taken as the first energy at which ε₁ rises through zero with an ε₂ under 2, or under 5 if that zero is sharp. The strongest peak of energy loss can lie far higher. Over 8 eV ε₁ often grazes zero, so the plasmon can be many eV wide, and another zero could have counted. Its energy hasn't been tested against measurement."], "values": {"unscreened_plasma_energy_of_free_electrons_eV": 3.46, "least_unscreened_plasma_energy_over_polarisations_eV": 2.54, "polarisation_of_plasmon_and_onset": "across c", "lowest_plasmon_eV": 12.95, "interband_onset_eV": null, "reflectance_percent": {"450 nm": 47, "550 nm": 46, "633 nm": 44, "650 nm": 43}, "permittivity_at_633_nm": {"ε1": 5.3, "ε2": 15}, "dip_in_reflectance": {"wavelength_nm": 740, "reflectance_percent": 42}, "interband_ε2": {"0.5 eV": 50, "0.75 eV": 34, "1 eV": 29, "1.25 eV": 19, "1.5 eV": 12, "2 eV": 15, "3 eV": 12, "5 eV": 7.1}, "colour_CIELAB": {"L*": 73, "a*": -1, "b*": -1, "C*": 2}, "sunlight_absorbed_by_an_opaque_piece_percent": 48, "daylight_through_a_10_nm_film_percent": 29, "width_of_hyperbolic_range_eV": 0.0, "absorption_of_a_small_sphere_in_water_um2_per_um3": {"400 to 700 nm": 16, "700 to 1350 nm": 8.3}, "mean_interband_ε2_from_800_to_2500_nm": 27}, "structure": {"cell": {"a": 4.486, "c": 10.022}, "sites": [["La", "2g", 0, 0.5, 0.2559], ["Pd", "1a", 0, 0, 0], ["Pd", "2g", 0, 0.5, 0.6126], ["Ag", "1b", 0.5, 0.5, 0], ["As", "1c", 0.5, 0.5, 0.5], ["As", "1d", 0, 0, 0.5], ["As", "2g", 0, 0.5, 0.8606]], "relaxed_in": "r²SCAN", "starting_structure": "a calculated one from the Alexandria database"}, "ground_state": {"method": "r²SCAN", "program": "dft", "energy_above_hull_meV_per_atom": 34, "magnetic_order": "none"}, "notes_on_the_results": {"notes": ["The free electrons' plasma energy is 3.46 eV (3.8 across c and 2.5 along c). The plasmon is given for light polarised across c, where the crystal conducts best. That polarisation's ε₁ first rises through zero at 1.52 eV, but with an ε₂ of 13 that is too damped to count as a plasmon. The lowest zero that is sharp, or has little loss, is the plasmon at 12.95 eV.", "Up to 8 eV, the mean ε₂ of the transitions between bands has a local peak of 15 at 2.2 eV. For light polarised across c, the ε₂ of the transitions between bands is already over 1 at 0.3 eV, the lowest energy that is looked at, so no onset is given. A clear window, in which it stays under 1 just above the plasmon, is looked for only where the plasmon lies under 5 eV.", "At 633 nm, depending on the polarisation, it reflects 45% across c and 41% along c, a contrast of 4 points.", "Between 0.5 and 5 eV, a small sphere of it in water absorbs with its most prominent peak at 1.49 eV, where its cross-section for each volume is 13 μm² per μm³ and ε is −1.4 + 11i for the polarisation that absorbs most. By 5 eV that cross-section has risen further, to 55. The sphere's plasmon needs ε₁ near −3.5 and a small ε₂.", "From 5.59 eV to 7.16 eV, ε₁ is negative for one polarisation and positive for another, and that is the widest of several such stretches. But to count as hyperbolic it has to be larger in size than ε₂ in both, and no such range is 0.05 eV wide. Within that stretch it comes nearest at 6.12 eV, where ε is −0.88 + 6.5i across c and 0.77 + 6.3i along c."]}, "run_times": {"this_property": ["r²SCAN single point with independent-particle optics (10 atoms, 294 k-points, 147-point k-mesh for the optics, 176 bands, k·p interpolation between the k-points): 2.4 min on 4 vCPUs (AMD EPYC)."]}}